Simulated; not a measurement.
{"formula": "SrRh2GaSi", "space_group": "P4/nmm", "property": "electric field gradients and quadrupole couplings", "method": {"name": "r²SCAN", "program": "dft", "known_error": "In our tests on 74 crystals, 83 quadrupole couplings of various elements lay typically 10% from the measured ones, and within 25% four times in five, though small ones can be far off."}, "notes": ["The gradients are for atoms at rest. Vzz is the tensor's principal value of largest size. A coupling is the size of eQVzz/h, for the isotope's tabulated quadrupole moment Q (Stone, IAEA, INDC(NDS)-0833, 2021). A site's number counts its element's sites in the structure's order."], "caution": "Some of these results are doubtful; see the notes after them.", "structure": {"origin_choice": 2, "cell": {"a": 4.215, "c": 10.154}, "sites": [["Sr", "2c", 0.25, 0.25, 0.2491], ["Rh", "2a", 0.75, 0.25, 0], ["Rh", "2c", 0.25, 0.25, 0.6417], ["Ga", "2b", 0.75, 0.25, 0.5], ["Si", "2c", 0.25, 0.25, 0.8822]], "relaxed_in": "r²SCAN", "starting_structure": "a calculated one from the Open Quantum Materials Database"}, "values": {"sites": {"Sr": {"Vzz_1e21_V_per_m2": 2.45, "asymmetry": 0.0, "isotope": "87Sr", "quadrupole_coupling_size_MHz": 18.1, "highest_NQR_line_MHz": 3.01}, "Rh1": {"Vzz_1e21_V_per_m2": 3.77, "asymmetry": 0.0}, "Rh2": {"Vzz_1e21_V_per_m2": -5.57, "asymmetry": 0.0}, "Ga": {"Vzz_1e21_V_per_m2": -1.66, "asymmetry": 0.0, "Vzz_axis": "along c", "isotope": "69Ga", "quadrupole_coupling_size_MHz": 6.85, "highest_NQR_line_MHz": 3.42}, "Si": {"Vzz_1e21_V_per_m2": -2.23, "asymmetry": 0.0}}}, "ground_state": {"method": "r²SCAN", "program": "dft", "energy_above_hull_meV_per_atom": 13, "magnetic_order": "none"}, "notes_on_the_results": {"notes": ["At Ga, a coarser mesh of k-points changes the gradient by 6%.", "By Löwdin's projections, Ga's p orbital along the axis of Vzz holds 0.72 electrons, and the two across it 0.66 each on average. These counts move charge from anions to cations, so they compare only between sites with like neighbours, and to about 0.03 electron. In our tests an imbalance of under 0.2 electron followed the gradient poorly.", "At Sr, Rh1, Rh2 and Si, a coarser mesh of k-points may change the gradient by up to a quarter, or by 0.04 × 10²¹ V/m² where it is small."]}, "run_times": {"this_property": ["r²SCAN single point with electric field gradients (10 atoms, 2,250 k-points): 17 s on 16 vCPUs (AMD EPYC).", "r²SCAN single point with electric field gradients (10 atoms, 1,024 k-points): 26 s on 4 vCPUs (AMD EPYC).", "r²SCAN single point (10 atoms, 486 k-points): 22 s on 4 vCPUs (AMD EPYC).", "Together these used 7.7 vCPU-minutes."]}}